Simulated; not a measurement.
{"title": "The residual resistivity of TaC (rock salt) with W on sites of Ta, 12.0 for each 100 of all its sites, which is 24% of its Ta sites", "composition, at.%": {"Ta": 38.0, "C": 50.0, "W": 12.0}, "the perfect crystal": "TaC (rock salt), Fm-3m (225)", "series": ["The residual resistivity of TaC (rock salt) with W on sites of Ta", "The residual resistivity of TaC (rock salt) with defects, about 12 for each 100 of all the crystal's sites", "The residual resistivity of carbides with W on sites of the other element, about 12 for each 100 of all the crystal's sites"], "method": "The Kubo–Greenwood formula, summed by our own script on the levels and velocities of plane-wave PAW DFT in VASP 6.6.1, in r²SCAN, PBEsol and LDA, all on structures that PBEsol relaxed at 520 eV on 2×2×2 k-points. Each method has one self-consistent run on each cell, on 8 other inequivalent k-points, at 400 eV, with a Gaussian smearing of 0.1 eV and the PBE PAW datasets C, Ta and W. The runs have no spin, and no moments were tried. A periodic cell conducts perfectly by itself, so each one's conductivity, as a mean over directions, was summed with an added scattering rate η of 0.1 to 0.5 eV (a Lorentzian's half width), and fitted to 1/(ρ + aη) + cη. The result is the cells' mean ρ, and the extrapolation is our own. The atoms are at rest, so it leaves out phonons, as well as grain boundaries, surfaces, spin–orbit coupling and localisation beyond the cell.", "structures found by": "Three supercells of different shapes each had 104 Ta and 104 C sites. In each, 25 random Ta atoms were replaced by W. Each cell was shaken and relaxed on the learned potential PET-MAD, and PBEsol then relaxed its atoms and its cell. The disorder is frozen in, and wasn't annealed. We didn't calculate whether the crystal would hold so much, or would hold it in this form, so a real film may instead have other defects, clusters or a second phase.", "our tests": "We compared about 680 of our results with about 3 defects for each 100 sites, in PBEsol, with the dilute limit by another method and program, which they needn't match exactly. In hosts with ample carriers, about 530 defects with no spin gave a median of 0.99 times that limit, with four fifths between 0.78 and 1.22 times, and all between 0.3 and 2.5. Another 70 weak scatterers, whose limit is under 5 µΩ·cm, gave 0.8 to 2.3 times, and 34 that were run with spin 0.2 to 1.9. In semimetals and other hosts with few carriers, 46 gave 0.1 to 3.3 times. That leaves out the cases that we call unresolved and ten whose guests lay in another place, and no larger amount was compared. The functionals share these errors, so their spread is no bound on them.", "lab check": "This method narrowly passed its lab check on crystals. r²SCAN (or PBEsol, for three with moments) was off by a factor of 1.32 on average, where our limit for passing is 1.35, against the measured residual resistivities of 21 crystals with 2 to 26% of vacancies or solutes. It gave 0.6 to 1.3 times the measured value, but 3.5 times for one nitride whose perfect crystal is unstable. It put in the right order all ten pairs that differ only in amount, and whose measured values differ by over 20%. None had interstitials or exchanged atoms, and none was of NiAl, TiN, Ru, Mo, Rh or Ir.", "doubts": ["Some of these results are doubtful; see the notes after them."], "results": {"r²SCAN": {"the residual resistivity, in µΩ·cm": 39.1, "the same from each cell alone, µΩ·cm": [52.8, 32.3, 32.1], "the same from η of 0.2 to 0.6 eV, µΩ·cm": 42.0, "the same for the perfect crystal, which should give zero, µΩ·cm": 0.1, "states at the Fermi level, per eV and atom": 0.3, "the perfect crystal's states there": 0.31}, "PBEsol": {"the residual resistivity, in µΩ·cm": 35.7, "the same from each cell alone, µΩ·cm": [47.8, 30.3, 29.1], "the same from η of 0.2 to 0.6 eV, µΩ·cm": 38.7, "the same for the perfect crystal, which should give zero, µΩ·cm": 0.1, "states at the Fermi level, per eV and atom": 0.31, "the perfect crystal's states there": 0.32}, "LDA": {"the residual resistivity, in µΩ·cm": 35.6, "the same from each cell alone, µΩ·cm": [47.8, 30.0, 29.1], "the same from η of 0.2 to 0.6 eV, µΩ·cm": 38.6, "the same for the perfect crystal, which should give zero, µΩ·cm": 0.1, "states at the Fermi level, per eV and atom": 0.31, "the perfect crystal's states there": 0.32}}, "the methods' range, as % of their mean": 10, "the resistivity over the number of defects for each 100 of all the sites, µΩ·cm": {"r²SCAN": 3.3, "PBEsol": 3.0, "LDA": 3.0}, "each element's rough share of the states at the Fermi level within the atoms' spheres, in r²SCAN, %": {"Ta": 57, "C": 15, "W": 29}, "the relaxed cells, in PBEsol": {"density, g/cm³": 14.9, "the perfect crystal's density, g/cm³": 14.6, "swelling over the perfect crystal with as many sites, % by volume (unsure by 0.5 points or more)": -1.5, "the largest principal strain of any cell against the perfect crystal, at equal volumes, % (unsure by up to 2 points)": 0.2, "rms move of the atoms from their sites, Å": 0.05, "shortest and typical distance from an atom of the first element to the nearest of the second, Å": {"W–W": [2.83, 2.96], "W–Ta": [2.97, 3.02], "W–C": [2.08, 2.14], "Ta–Ta": [3.06, 3.1], "Ta–C": [2.15, 2.19], "C–C": [2.96, 3.09]}}, "the first cell": {"vectors, Å": [[6.635, -8.851, 6.63], [-11.041, -6.626, -0.001], [4.422, -6.638, -11.048]], "atoms, Å": [["C", -2.19, -17.79, -4.4], ["C", -2.2, -8.82, -8.84], ["C", 6.63, -15.49, -2.19], ["C", 8.85, -13.28, -2.2], ["C", 0.01, -17.69, -2.21], ["C", 2.25, -11.07, -6.63], ["C", 4.4, -8.85, -6.64], ["C", -4.41, -13.27, -6.65], ["C", -0.02, -15.48, -4.41], ["C", 2.21, -13.25, -4.37], ["C", 4.48, -11.09, -4.41], ["C", -4.44, -15.44, -4.42], ["C", 2.23, -15.49, -2.22], ["C", 4.43, -13.27, -2.19], ["C", 6.63, -11.1, -2.24], ["C", -2.19, -15.49, -2.25], ["C", -4.39, -8.81, -6.62], ["C", 4.39, -15.46, 0.02], ["C", 6.65, -13.29, -0.05], ["C", -2.19, -17.69, -0.02], ["C", -2.17, -11.05, -6.63], ["C", -0.02, -8.83, -6.63], ["C", 2.22, -6.67, -6.63], ["C", -6.63, -11.05, -6.63], ["C", -2.19, -13.29, -4.42], ["C", -0.03, -11.05, -4.43], ["C", 2.22, -8.86, -4.41], ["C", 4.4, -6.64, -4.41], ["C", -4.41, -11.06, -4.41], ["C", 0.0, -13.27, -2.23], ["C", 2.23, -11.1, -2.21], ["C", 4.43, -8.85, -2.22], ["C", -4.39, -13.27, -2.22], ["C", 0.01, -15.49, 0.01], ["C", 2.29, -13.26, 0.01], ["C", 4.42, -11.07, -0.01], ["C", -4.39, -15.48, -0.01], ["C", -4.39, -6.63, -4.45], ["C", 4.42, -13.27, 2.22], ["C", 6.64, -11.07, 2.23], ["C", -2.18, -15.49, 2.22], ["C", -2.2, -8.82, -4.42], ["C", 0.0, -6.64, -4.43], ["C", 2.22, -4.45, -4.4], ["C", -6.62, -8.84, -4.39], ["C", -2.2, -11.06, -2.25], ["C", -0.01, -8.85, -2.23], ["C", 2.21, -6.63, -2.22], ["C", -6.63, -11.05, -2.21], ["C", -2.17, -13.27, 0.0], ["C", 0.0, -11.09, -0.01], ["C", 2.22, -8.85, 0.0], ["C", 4.42, -6.63, 0.01], ["C", -4.41, -11.05, -0.01], ["C", 0.02, -13.27, 2.22], ["C", 2.22, -11.06, 2.22], ["C", 4.43, -8.86, 2.24], ["C", -4.4, -13.27, 2.22], ["C", -6.62, -6.65, -2.21], ["C", 2.22, -13.27, 4.41], ["C", 4.41, -11.06, 4.42], ["C", -4.4, -15.48, 4.42], ["C", -4.42, -8.83, -2.23], ["C", -2.21, -6.63, -2.22], ["C", 0.0, -4.42, -2.21], ["C", -8.8, -8.84, -2.19], ["C", -2.21, -8.85, 0.0], ["C", 0.01, -6.63, 0.0], ["C", 2.27, -4.43, -0.01], ["C", -6.68, -8.81, -0.02], ["C", -2.21, -11.06, 2.21], ["C", 0.01, -8.85, 2.23], ["C", 2.22, -6.62, 2.24], ["C", -6.65, -11.06, 2.24], ["C", -2.19, -13.28, 4.42], ["C", 0.01, -11.07, 4.41], ["C", 2.22, -8.86, 4.46], ["C", 4.42, -6.6, 4.45], ["C", 0.0, -17.7, -6.64], ["C", -6.62, -4.38, 0.04], ["C", 6.65, -17.65, -4.43], ["C", 8.87, -15.52, -4.41], ["C", 0.0, -19.92, -4.41], ["C", -4.43, -6.63, 0.0], ["C", -2.21, -4.41, -0.01], ["C", -0.01, -2.22, -0.01], ["C", -8.81, -6.66, -0.01], ["C", -4.43, -8.83, 2.2], ["C", -2.21, -6.63, 2.21], ["C", 0.02, -4.42, 2.22], ["C", -4.41, -15.48, -8.84], ["C", 2.21, -15.47, -6.62], ["C", 4.45, -13.28, -6.62], ["C", 6.64, -11.06, -6.67], ["C", -2.2, -15.45, -6.67], ["C", 2.2, -17.69, -4.41], ["C", 4.48, -15.48, -4.4], ["C", 6.58, -13.18, -4.42], ["C", -2.2, -13.27, -8.87], ["C", 0.01, -11.04, -8.84], ["C", 2.22, -8.85, -8.81], ["C", 4.42, -6.65, -8.83], ["C", -4.42, -11.05, -8.83], ["C", 0.0, -13.24, -6.63], ["Ta", 6.67, -13.25, -6.56], ["Ta", 2.27, -19.91, -4.44], ["Ta", 4.44, -17.7, -4.42], ["Ta", -0.01, -13.25, -8.83], ["Ta", 2.22, -11.06, -8.82], ["Ta", 4.44, -8.86, -8.85], ["Ta", -0.02, -15.51, -6.62], ["Ta", 2.22, -13.28, -6.64], ["Ta", 4.43, -11.07, -6.61], ["Ta", -0.02, -17.69, -4.42], ["Ta", 2.24, -15.46, -4.42], ["Ta", 0.01, -19.91, -2.21], ["Ta", 2.23, -17.71, -2.19], ["Ta", 4.42, -15.43, -2.2], ["Ta", -4.39, -13.26, -8.85], ["Ta", -2.21, -11.05, -8.8], ["Ta", 0.0, -8.85, -8.82], ["Ta", 2.19, -6.63, -8.86], ["Ta", -4.37, -15.49, -6.6], ["Ta", -2.22, -13.24, -6.61], ["Ta", 4.44, -6.62, -6.62], ["Ta", 0.03, -13.26, -4.44], ["Ta", 2.2, -11.05, -4.43], ["Ta", 4.39, -8.84, -4.43], ["Ta", -2.22, -17.7, -2.23], ["Ta", 0.03, -15.47, -2.2], ["Ta", 4.44, -11.11, -2.22], ["Ta", 0.05, -17.7, 0.0], ["Ta", 6.62, -11.09, 0.02], ["Ta", -2.23, -8.87, -6.62], ["Ta", 0.0, -6.62, -6.6], ["Ta", 2.16, -4.42, -6.61], ["Ta", -4.4, -13.26, -4.44], ["Ta", 0.03, -8.84, -4.45], ["Ta", -4.4, -15.49, -2.23], ["Ta", -2.19, -13.27, -2.22], ["Ta", 0.02, -11.06, -2.19], ["Ta", 2.22, -8.83, -2.21], ["Ta", 4.42, -6.63, -2.2], ["Ta", -2.18, -15.48, 0.01], ["Ta", 2.21, -11.07, -0.01], ["Ta", 4.43, -8.85, 0.01], ["Ta", -2.2, -17.68, 2.19], ["Ta", 0.03, -15.47, 2.21], ["Ta", 2.21, -13.26, 2.21], ["Ta", 4.44, -11.07, 2.21], ["Ta", -6.6, -11.05, -4.44], ["Ta", -4.42, -8.86, -4.43], ["Ta", 0.0, -4.43, -4.42], ["Ta", -4.41, -11.04, -2.2], ["Ta", -2.22, -8.84, -2.22], ["Ta", 0.0, -6.65, -2.23], ["Ta", 2.2, -4.41, -2.18], ["Ta", -4.43, -13.25, 0.01], ["Ta", -2.22, -11.05, 0.0], ["Ta", 0.01, -8.84, 0.0], ["Ta", 2.22, -6.65, 0.02], ["Ta", -4.41, -15.48, 2.21], ["Ta", -2.19, -13.28, 2.22], ["Ta", 0.02, -11.07, 2.19], ["Ta", 2.21, -8.86, 2.21], ["Ta", 4.42, -6.62, 2.2], ["Ta", -2.19, -15.51, 4.43], ["Ta", 4.42, -8.86, 4.45], ["Ta", -4.42, -6.62, -2.19], ["Ta", -2.19, -4.42, -2.23], ["Ta", -4.43, -8.85, -0.02], ["Ta", -2.19, -6.64, 0.0], ["Ta", 0.03, -4.4, 0.01], ["Ta", -4.43, -11.06, 2.19], ["Ta", -2.2, -8.85, 2.22], ["Ta", 0.02, -6.63, 2.23], ["Ta", -4.44, -13.26, 4.43], ["Ta", -2.16, -11.05, 4.42], ["Ta", 0.03, -8.83, 4.45], ["Ta", -4.45, -4.43, -0.03], ["Ta", -2.2, -2.19, -0.01], ["Ta", 0.02, -0.04, -0.01], ["Ta", -6.64, -8.87, 2.15], ["W", 6.71, -15.39, -4.37], ["W", 8.79, -13.42, -4.38], ["W", -2.22, -17.61, -6.52], ["W", 4.32, -13.31, -4.46], ["W", 6.75, -10.92, -4.44], ["W", 6.71, -13.34, -2.35], ["W", 0.12, -11.0, -6.63], ["W", 2.15, -8.9, -6.58], ["W", -2.26, -15.58, -4.49], ["W", 2.13, -13.32, -2.12], ["W", 2.14, -15.37, -0.07], ["W", 4.55, -13.26, 0.09], ["W", -4.43, -11.08, -6.61], ["W", -2.27, -11.03, -4.48], ["W", 2.21, -6.69, -4.44], ["W", 0.06, -13.32, -0.06], ["W", -2.21, -6.57, -4.41], ["W", 0.03, -13.27, 4.49], ["W", 2.14, -11.1, 4.41], ["W", -6.56, -8.91, -2.16], ["W", 0.03, -2.2, -2.2], ["W", -6.56, -11.07, -0.02], ["W", 2.19, -4.39, 2.1], ["W", -8.92, -8.88, 0.01], ["W", -6.62, -6.5, -0.06]]}, "notes_on_the_results": {"doubts": ["In r²SCAN, PBEsol and LDA the cells differ so much that the value is over 15% unsure."]}, "run_times": ["relaxations with the learned potential PET-MAD, and not DFT, 4 runs (208 atoms): 41 to 49 s each on 4 vCPUs (AMD EPYC).", "PBEsol relaxation, in VASP, 8 runs (208 atoms): 468 to 4,564 s each on 32 vCPUs (AMD EPYC, Intel Xeon).", "r²SCAN single point with optical matrix elements, in VASP, 6 runs (208 atoms): 1,004 to 1,679 s each on 32 vCPUs (AMD EPYC, Intel Xeon).", "PBEsol single point with optical matrix elements, in VASP, 6 runs (208 atoms): 798 to 1,254 s each on 32 vCPUs (AMD EPYC).", "LDA single point with optical matrix elements, in VASP, 6 runs (208 atoms): 655 to 1,509 s each on 32 vCPUs (AMD EPYC)."]}